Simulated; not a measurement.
{"formula": "Zr2Co2Sn", "space_group": "Cmmm", "property": "relaxed structure and formation energy", "method": {"name": "r²SCAN", "program": "dft", "known_error": "On magnetic metals in our tests, it missed measured formation enthalpies by 0.08 eV per atom and volumes by 2% on average. Its competing phases and elements may have used any of our builds. Put on one zero, their energies agreed within 0.13 meV per atom in nine of ten, but about one magnetic run in fifty ended in another state."}, "notes": ["A learned potential took the relaxation's first steps, and DFT finished it. No distortion of lower symmetry was looked for, except any that an order of spins or orbitals brings, so the crystal may be unstable against one.", "The values with spin–orbit coupling rest on a further run, with no atom moved and the spins started along c. All the others leave it out.", "The hull is built from a list of measured and predicted phases of these elements, in the same method. Most of those were relaxed by a learned potential and then loosely by DFT, which in a few left the potential's cell as it was.", "In our tests the cohesive energies of 22 transition metals missed by 0.4 eV per atom on average, and a compound carries its elements' errors in proportion.", "The states at the Fermi level are averaged over about 0.1 eV.", "The formation energy is relative to ω-Zr (lower in r²SCAN than its usual form), ferromagnetic fcc Co (lower in r²SCAN than its usual form) and grey Sn.", "r²SCAN puts the magnetic metals Cr, Fe and Co too low in energy beside many of their compounds, so one that has been made can seem unstable, most of all where that element is among its competing phases. In our tests, the formation energies of CoSb, Co₂P, Zr₂Co, HfCo₂, FeGe, FeSi and Cr₃Si lay about 0.1 to 0.2 eV per atom above measured ones, but those of Pt's alloys with Cr or Fe (CrPt₃, FePt, FePt₃ and Fe₃Pt) lay about as far below. r²SCAN puts grey tin, the reference for Sn, about 0.1 eV per atom too far below white tin, the metal (against the real difference in Mehl et al., arXiv:2010.07168). So a metal's formation energy can be about 0.1 eV too high for each Sn atom, as our fit to measured intermetallics also finds, with a wide scatter. That changes its energy above the hull only where elemental Sn is a competing phase.", "A non-collinear magnetic order, of which none was calculated, may be lower.", "r²SCAN can give a metal moments that are too large, or that the real one lacks, and can choose the wrong order."], "caution": "Some of these results are doubtful; see the notes after them.", "structure": {"cell": {"a": 4.014, "b": 13.277, "c": 3.32}, "sites": [["Zr", "4i", 0, 0.1394, 0], ["Co", "4j", 0, 0.3011, 0.5], ["Sn", "2c", 0.5, 0, 0.5]], "relaxed_in": "r²SCAN", "before_relaxation": {"source": "a calculated one from the Alexandria database", "space_group": "Cmmm", "cell": {"a": 3.913, "b": 13.515, "c": 3.354}, "sites": [["Zr", "4i", 0, 0.1459, 0], ["Co", "4j", 0, 0.3087, 0.5], ["Sn", "2c", 0.5, 0, 0.5]]}}, "values": {"formation_energy_eV_per_atom": -0.372, "energy_above_hull_meV_per_atom": 48, "cohesive_energy_eV_per_atom": 5.19, "band_gap_eV": 0.0, "states_at_fermi_level_per_eV_per_atom": 0.65, "unenhanced_sommerfeld_coefficient_mJ_per_K2_per_mol_of_atoms": 1.53, "density_g_per_cm3": 7.87, "volume_Å3_per_atom": 17.69, "magnetic_order": "antiferromagnetic", "kind_of_order_is_decided_in_this_method": true, "net_moment_μB_per_formula_unit": 0.0, "formation_energy_with_spin_orbit_eV_per_atom": -0.373, "band_gap_with_spin_orbit_eV": 0.0, "states_at_fermi_level_with_spin_orbit_per_eV_per_atom": 0.65, "dimensions_of_bonding": 3, "is_polar": false, "nearest_neighbours_Å": {"Co–Co": 2.42, "Co–Sn": 2.64, "Zr–Co": 2.71}, "neighbours": {"Zr": "6 Co (2 at 2.71 and 4 at 2.72 Å), 4 Sn at 3.20 Å and 5 Zr (2 at 3.32, 2 at 3.56 and 1 at 3.70 Å)", "Co": "2 Co at 2.42 Å, 1 Sn at 2.64 Å and 6 Zr (2 at 2.71 and 4 at 2.72 Å)", "Sn": "2 Co at 2.64 Å (180° apart), 8 Zr at 3.20 Å and 2 Sn at 3.32 Å [distorted cuboctahedron]"}, "lowest_mixture_of_other_formulas": [{"formula": "Co2ZrSn", "space_group": "Fm-3m", "share_of_atoms": 0.5, "formation_energy_eV_per_atom": -0.396, "structure_is_from": "the Materials Project"}, {"formula": "ZrCo", "space_group": "Pm-3m", "share_of_atoms": 0.3, "formation_energy_eV_per_atom": -0.318, "structure_is_from": "the Materials Project"}, {"formula": "Zr5Sn3", "space_group": "P6_3/mcm", "share_of_atoms": 0.2, "formation_energy_eV_per_atom": -0.633, "structure_is_from": "the Materials Project"}], "energy_above_that_mixture_meV_per_atom": 48}, "notes_on_the_results": {"notes": ["Another structure of this formula, one built by analogy in space group P4/mbm, lies 28 meV per atom below the crystal. That structure has a formation energy of −0.400 eV per atom and 17.4 Å³ per atom, and is listed with 10 atoms in its primitive cell. On its own mesh of k-points, that structure's gap is zero in r²SCAN.", "In its magnetic order, a distortion strains the crystal by up to 0.6% and shifts atoms by up to 0.03 Å, which is averaged out in the structure that is given."]}, "run_times": {"relaxation_and_ground_state": ["The learned potential PET-OMat, first guess at the structure, which DFT may not use (5 atoms): 7 s on 4 vCPUs (AMD EPYC).", "r²SCAN single point, 10 runs: from 6 s (5 atoms, 480 k-points, light settings) to 31 s (5 atoms, 1,080 k-points, spin-polarised) on 4 vCPUs (AMD EPYC), summing to 3.2 min.", "r²SCAN single point, 6 runs (10 atoms, spin-polarised): from 10 s (288 k-points, light settings) to 20 s (480 k-points) on 16 vCPUs (AMD EPYC), summing to 80 s.", "r²SCAN relaxation, 3 runs (spin-polarised): from 16 s to 21 s (both of those: 5 atoms, 448 k-points, 7 steps) on 16 vCPUs (AMD EPYC), summing to 58 s.", "r²SCAN single point, 2 runs (10 atoms, 240 k-points, spin-polarised, light settings): 57 to 62 s each on 4 vCPUs (AMD EPYC).", "r²SCAN single point with band energies (10 atoms, 480 k-points, bands at 338 k-points, spin-polarised): 31 s on 16 vCPUs (AMD EPYC).", "r²SCAN single point with density of states (10 atoms, 120 k-points, 960-point k-mesh for the density of states, spin-polarised): 15 s on 16 vCPUs (AMD EPYC).", "r²SCAN+SOC single point with density of states (10 atoms, 120 k-points, 960-point k-mesh for the density of states): 67 s on 16 vCPUs (AMD EPYC).", "Together these used 88 vCPU-minutes."]}}